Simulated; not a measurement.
{"formula": "Gd2Ge2O7", "space_group": "P1", "property": "effective masses", "method": {"name": "r²SCAN without spin–orbit coupling or phonons, as the bare bands' conductivity masses, averaged over each edge's carriers at 300 K", "program": "The DFT code and BoltzTraP2 26.3.1", "known_error": "We have no test on magnets or on bands as narrow as its holes', whose masses depend strongly on the functional, and whose real carriers often hop as small polarons."}, "notes": ["A carrier's mass is the harmonic mean over directions.", "The distance to the next band is the least at one k-point, among the states within 0.1 eV of the edge.", "A density-of-states mass is that of one band with both spins which would hold as many carriers.", "Spin–orbit coupling on its heavy atoms can change the masses markedly.", "The moments are held in their order, which a real crystal may have lost at 300 K. Another order, even of nearly the same energy, can halve or double a heavy mass.", "Values are capped at 50 mₑ. A heavier mass is only rough, and the interpolation's noise can make it far too light.", "Coordinates of k are in the reciprocal axes of the conventional cell.", "The remaining notes are on the crystal's structure and ground state.", "A real form can lie above another if it is made at high pressure or temperature. DFT can also misrank two forms, as r²SCAN puts rutile above anatase, and hcp Co above bcc.", "The gap in r²SCAN is typically 20 to 30% too narrow, by our tests.", "r²SCAN can choose the wrong magnetic order, or give one to a crystal that really has none."], "caution": "The crystal's structure or ground state is in some doubt; see the notes after the results.", "values": {"electron_mass_mₑ": 0.67, "electron_masses_by_direction_mₑ": {"at 28° from b": 0.56, "at 28° from the normal to the bc plane": 0.57, "normal to the ab plane": 1.1}, "electron_density_of_states_mass_mₑ": 0.52, "effective_density_of_conduction_states_at_300_K_per_cm3": 9.3e+18, "conduction_bottom_at": "Γ", "distance_to_the_next_conduction_band_of_its_spin_eV": 0.28, "distance_to_the_conduction_bottom_of_the_other_spin_eV": 0.02, "hole_mass_mₑ": 27, "hole_masses_by_direction_mₑ": {"at 18° from the normal to the bc plane": 11, "at 17° from b": 42, "normal to the ab plane": "over 50"}, "hole_density_of_states_mass_mₑ": 9.4, "effective_density_of_valence_states_at_300_K_per_cm3": 7.3e+20, "valence_top_at": "zone-boundary point k = (0.5, 0.5, 0)", "distance_to_the_next_valence_band_of_its_spin_eV": 0.05, "distance_to_the_valence_top_of_the_other_spin_eV": 0.0}, "structure": {"cell": {"a": 6.802, "b": 6.856, "c": 18.478, "alpha": 88.43, "beta": 86.07, "gamma": 88.3}, "sites": [["Gd", "1a", 0, 0, 0], ["Gd", "1a", 0.0279, 0.3352, 0.3215], ["Gd", "1a", 0.1234, 0.2576, 0.82], ["Gd", "1a", 0.3012, 0.7467, 0.5108], ["Gd", "1a", 0.4003, 0.3526, 0.6492], ["Gd", "1a", 0.4252, 0.4374, 0.1737], ["Gd", "1a", 0.5026, 0.0146, 0.3043], ["Gd", "1a", 0.7007, 0.5254, 0.0014], ["Gd", "1a", 0.8077, 0.4798, 0.498], ["Gd", "1a", 0.8227, 0.7858, 0.8211], ["Gd", "1a", 0.9035, 0.0914, 0.6496], ["Gd", "1a", 0.9176, 0.6962, 0.1696], ["Ge", "1a", 0.0222, 0.8426, 0.3565], ["Ge", "1a", 0.2058, 0.4997, 0.9945], ["Ge", "1a", 0.2726, 0.7465, 0.8515], ["Ge", "1a", 0.2874, 0.2404, 0.4919], ["Ge", "1a", 0.3976, 0.8857, 0.699], ["Ge", "1a", 0.4238, 0.899, 0.121], ["Ge", "1a", 0.5408, 0.5456, 0.3321], ["Ge", "1a", 0.5506, 0.0376, 0.9693], ["Ge", "1a", 0.6179, 0.2854, 0.8274], ["Ge", "1a", 0.7014, 0.984, 0.4698], ["Ge", "1a", 0.8944, 0.2271, 0.1683], ["Ge", "1a", 0.93, 0.555, 0.6562], ["O", "1a", 0.0062, 0.6707, 0.2906], ["O", "1a", 0.0142, 0.6579, 0.0283], ["O", "1a", 0.0472, 0.5868, 0.5706], ["O", "1a", 0.0267, 0.7622, 0.446], ["O", "1a", 0.0654, 0.3698, 0.6999], ["O", "1a", 0.0866, 0.313, 0.9545], ["O", "1a", 0.1021, 0.595, 0.8197], ["O", "1a", 0.1061, 0.338, 0.4399], ["O", "1a", 0.0875, 0.3796, 0.1907], ["O", "1a", 0.1087, 0.9389, 0.88], ["O", "1a", 0.1699, 0.0299, 0.322], ["O", "1a", 0.1815, 0.017, 0.7271], ["O", "1a", 0.21, 0.1032, 0.5705], ["O", "1a", 0.2567, 0.7288, 0.1549], ["O", "1a", 0.3475, 0.9836, 0.0307], ["O", "1a", 0.3652, 0.6336, 0.9298], ["O", "1a", 0.3614, 0.6921, 0.6446], ["O", "1a", 0.3923, 0.3588, 0.3009], ["O", "1a", 0.4111, 0.7256, 0.381], ["O", "1a", 0.3907, 0.4289, 0.05], ["O", "1a", 0.4333, 0.3574, 0.7719], ["O", "1a", 0.4356, 0.4258, 0.5216], ["O", "1a", 0.4571, 0.1515, 0.8916], ["O", "1a", 0.4753, 0.8028, 0.7902], ["O", "1a", 0.454, 0.0886, 0.1786], ["O", "1a", 0.4528, 0.0725, 0.4443], ["O", "1a", 0.5666, 0.0553, 0.6652], ["O", "1a", 0.6101, 0.6726, 0.2482], ["O", "1a", 0.6373, 0.7679, 0.5137], ["O", "1a", 0.6419, 0.7704, 0.0934], ["O", "1a", 0.7201, 0.1893, 1.0016], ["O", "1a", 0.7315, 0.4396, 0.3803], ["O", "1a", 0.7143, 0.8452, 0.9411], ["O", "1a", 0.7347, 0.4093, 0.6327], ["O", "1a", 0.7359, 0.4723, 0.8676], ["O", "1a", 0.7564, 0.4102, 0.1238], ["O", "1a", 0.7874, 0.1762, 0.2544], ["O", "1a", 0.7849, 0.9775, 0.3761], ["O", "1a", 0.8032, 0.1419, 0.526], ["O", "1a", 0.8082, 0.1264, 0.7936], ["O", "1a", 0.8567, 0.769, 0.6984], ["O", "1a", 0.971, 0.0194, 0.1221]], "relaxed_in": "r²SCAN", "starting_structure": "a measured one from the Crystallography Open Database"}, "ground_state": {"method": "r²SCAN", "program": "dft", "energy_above_hull_meV_per_atom": 8, "magnetic_order": "ferrimagnetic", "kind_of_order_is_decided_in_this_method": false}, "notes_on_the_results": {"notes": ["The valence band comes within 0.02 eV of its top at Γ too.", "Holes, whose edge lies at the zone-boundary point k = (0.5, 0.5, 0): 11.4 mₑ at 18° from the normal to the bc plane, 41.8 at 17° from b and 7900 normal to the ab plane, with a harmonic mean of 26.9. Their band comes within 0.02 eV of that edge at Γ, where the gap counts as direct. Their density-of-states mass, that of one band with both spins which would hold as many carriers as all their valleys do, is 9.44 mₑ. At the edge's own wavevector, the next band of its spin lies 0.20 eV lower. Among the states within 0.1 eV of the edge, that vertical distance falls to about 0.05 eV. The other spin's edge lies at about the same level.", "The remaining notes are on the crystal's structure and ground state.", "The crystal lies 8 meV per atom above another structure of this formula, one from OQMD in space group P4_12_12.", "The magnetic order is undecided, since the lowest states are too close to rank with confidence. Its opposed Gd moments are equal, as in an antiferromagnet, and it counts as ferrimagnetic only because no symmetry relates their sites."]}, "run_times": {"this_property": ["r²SCAN single point with band energies, 11 runs (66 atoms, 64 k-points, spin-polarised): from 5.8 min (bands at 32 k-points) to 9.2 min (bands at 104 k-points) on 16 vCPUs (AMD EPYC), summing to 90 min.", "BoltzTraP2, band interpolation and Boltzmann transport (66 atoms, 35 bands, 368 irreducible k-points): 6 s on 4 vCPUs (AMD EPYC).", "Together these used 24 vCPU-hours."]}}